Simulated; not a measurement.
{"formula": "Cs2CuScCl6", "space_group": "Fm-3m", "property": "band gap", "method": {"name": "HSE06, without phonons or spin–orbit coupling, but for the values that name the coupling", "program": "dft", "known_error": "In our tests on 80 compounds of Cu or Ag, HSE06 missed the measured gap by 0.35 eV on average, and was usually too narrow."}, "notes": ["The remaining notes are on the crystal's structure and ground state.", "r²SCAN binds monovalent Cu in halides too weakly against divalent Cu and the metal, by 0.3 to 0.5 eV for each Cu atom in our tests against measurement. So it makes the real CuCl, CuBr and CuI unstable, and halides with less Cu too stable."], "structure": {"cell": {"a": 10.089}, "sites": [["Cs", "8c", 0.25, 0.25, 0.25], ["Cu", "4a", 0, 0, 0], ["Sc", "4b", 0.5, 0.5, 0.5], ["Cl", "24e", 0.252, 0, 0]], "relaxed_in": "r²SCAN+rVV10", "starting_structure": "a calculated one from the Open Quantum Materials Database"}, "values": {"band_gap_eV": 3.74, "gap_type": "indirect", "valence_top_at": "L", "conduction_bottom_at": "Γ", "least_direct_gap_eV": 3.81, "least_direct_gap_at": "L", "band_gap_with_spin_orbit_eV": 3.71}, "ground_state": {"method": "r²SCAN+rVV10", "program": "dft", "energy_above_hull_meV_per_atom": 23, "band_gap_eV": 2.08, "magnetic_order": "none"}, "notes_on_the_results": {"notes": ["The gap with spin–orbit coupling is HSE06's, less the 0.03 eV that the coupling takes from the gap in r²SCAN on this structure."]}, "run_times": {"this_property": ["HSE06 single point (10 atoms, 4×4×4 k-mesh): 18 s on 16 vCPUs (Intel Xeon).", "r²SCAN single point, 2 runs (10 atoms): 6 s (4×4×4 k-mesh) and 11 s (6×6×6 k-mesh) on 4 vCPUs (Intel Xeon).", "r²SCAN single point with band energies, 2 runs (10 atoms, 4×4×4 k-mesh): 9 s (bands at 5 k-points) and 10 s (bands at 20 k-points) on 4 vCPUs (Intel Xeon).", "r²SCAN+SOC single point with band energies (10 atoms, 4×4×4 k-mesh, with a search for the band edges over many further k-points): 6 s on 16 vCPUs (Intel Xeon).", "Together these used 8.8 vCPU-minutes.", "Of these, the runs added for a study of the band edges with spin–orbit coupling (methods run: r²SCAN, r²SCAN+SOC) used 4.0 vCPU-minutes.", "A calculation may also rest on runs that weren't added for it."]}}